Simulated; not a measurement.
{"formula": "K2SO4", "space_group": "Pnma", "property": "the optical frequencies, with the atoms that move in each", "method": {"name": "lattice dynamics at Γ, starting from the crystal as relaxed in SCAN", "program": "VASP 6.6.1", "run_in": "SCAN", "as_run": ["VASP calculated the vibrations at Γ from displacements in SCAN, for the relaxed crystal."], "in_general": "The harmonic frequencies at the zone centre of the primitive cell are calculated in the ground state's own method and magnetic order, for a metal or an insulator. They leave out the longitudinal shift, anharmonicity and the rest of the zone, so they can't show that a crystal is stable. Against 15 or more crystals' measurements, r²SCAN's and HSE06's highest frequency was typically 2 or 3% off, more if soft. Our DFT code gives the force constants, or VASP the forces on displaced atoms, from which our own scripts take them. The scripts impose the crystal's symmetry and the acoustic sum rule, and find the modes."}, "notes": ["VASP calculated the vibrations at Γ from displacements in SCAN, for the relaxed crystal."], "structure": {"cell": {"a": 7.423, "b": 5.702, "c": 9.978}, "sites": [["K", "4c", 0.0142, 0.25, 0.2011], ["K", "4c", 0.3286, 0.25, 0.9091], ["S", "4c", 0.2654, 0.25, 0.5801], ["O", "4c", 0.2038, 0.25, 0.4386], ["O", "4c", 0.4636, 0.25, 0.5868], ["O", "8d", 0.1935, 0.0382, 0.6475]], "relaxed_in": "SCAN", "starting_structure": "a measured one from the Crystallography Open Database"}, "values": {"lowest_optical_vibration_at_Γ_in_cm⁻¹": 46, "highest_vibration_at_Γ_without_the_longitudinal_shift_in_cm⁻¹": 1172}, "notes_on_the_results": {"notes": ["Optical vibrations at Γ in cm⁻¹, each with the element that has the largest share of its kinetic energy: 46 (57% O), 51 (64% O), 69 (41% O), 76 (55% O), 77 (55% O), 84 (87% O), 87 (56% O), 91 (51% O), 93 (84% O), 98 (39% K), 101 (47% O), 101 (65% O), 103 (67% K), 106 (64% K), 109 (63% K), 110 (85% O), 111 (67% K), 113 (97% K), 114 (63% O), 117 (68% O), 118 (42% K), 122 (62% K), 124 (55% K), 127 (60% K), 128 (56% K), 128 (60% K), 133 (49% O), 135 (79% K), 139 (81% K), 142 (84% O), 144 (61% K), 145 (58% K), 148 (51% O), 148 (42% O), 149 (46% O), 153 (48% K), 157 (41% K), 161 (67% K), 163 (73% K), 164 (64% K), 173 (63% K), 174 (78% K), 181 (57% K), 190 (86% K), 191 (78% K), 444 (100% O), 444 (100% O), 445 (100% O), 447 (100% O), 449 (100% O), 450 (100% O), 451 (100% O), 455 (100% O), 610 (76% O), 610 (76% O), 611 (76% O), 613 (77% O), 614 (77% O), 615 (76% O), 615 (77% O), 616 (79% O), 619 (77% O), 620 (80% O), 624 (79% O), 630 (80% O), 990 (100% O), 990 (100% O), 990 (100% O), 991 (100% O), 1095 (55% O), 1103 (55% O), 1105 (55% O), 1106 (55% O), 1107 (55% O), 1109 (55% O), 1113 (55% O), 1124 (56% O), 1146 (56% O), 1146 (55% O), 1168 (54% O), 1172 (55% O). In a polar crystal these are the transverse frequencies.", "Each element's frequency in cm⁻¹, if one of its atoms moved in every primitive cell, all in step, with the other atoms held, as a root mean square over sites and directions: K 135, S 810 and O 608. The root mean square of all the frequencies at Γ, with the three acoustic ones as zero, is 557 cm⁻¹."]}, "run_times": {"this_calculation": ["VASP, SCAN forces in one displaced cell for Γ phonons, 26 runs (28 atoms, 24 k-points): 2.3 to 4.5 min each on 16 vCPUs, summing to 82 min."]}}